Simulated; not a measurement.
{"formula": "Ba2ScSbO6", "space_group": "Fm-3m", "property": "electronic permittivity and Born charges", "method": {"name": "HSE06 perturbation theory, with the ions held, on the structure from r²SCAN", "program": "dft", "known_error": "In our tests of HSE06 on 19 crystals without moments, the electronic permittivity was typically 2% from the measured one, and at worst 35% too low."}, "notes": ["The indices and the reflectance, at normal incidence, hold well below the gap and above the vibrations, and the polarisability is by Clausius and Mossotti's relation.", "Tensors have x along a and y in the plane of a and b, and a Born tensor is that of the atom at its site's listed position, with a row for each direction of the field.", "The structure's stability wasn't tested in HSE06.", "The values leave out spin–orbit coupling.", "The remaining notes are on the crystal's structure and ground state.", "The gap in r²SCAN is typically 20 to 30% too narrow, by our tests."], "values": {"electronic_permittivity": 3.99, "refractive_index": 2.0, "principal_refractive_indices": [1.999, 1.999, 1.999], "birefringence": 0.0, "reflectance_below_the_gap": 0.111, "electronic_polarisability_Å3_per_formula_unit": 16.6, "electronic_permittivity_tensor": [[3.99, 0, 0], [0, 3.99, 0], [0, 0, 3.99]], "born_charges_e": [{"site": "Ba", "mean": 2.75}, {"site": "Sc", "mean": 4.34}, {"site": "Sb", "mean": 5.08}, {"site": "O", "mean": -2.49, "tensor": [[-3.48, 0, 0], [0, -1.99, 0], [0, 0, -1.99]]}]}, "structure": {"cell": {"a": 8.221}, "sites": [["Ba", "8c", 0.25, 0.25, 0.25], ["Sc", "4a", 0, 0, 0], ["Sb", "4b", 0.5, 0.5, 0.5], ["O", "24e", 0.257, 0, 0]], "relaxed_in": "r²SCAN", "starting_structure": "a calculated one from the Materials Cloud three-dimensional crystals database, as copied in the data set Massive Atomic Diversity"}, "ground_state": {"method": "r²SCAN", "program": "dft", "energy_above_hull_meV_per_atom": 0, "magnetic_order": "none"}, "run_times": {"this_property": ["HSE06 single point (10 atoms, 16 k-points): 7 s on 16 vCPUs (AMD EPYC).", "HSE06 DFPT permittivity and Born charges with their ground state (10 atoms, 16 k-points, 32-point k-mesh for the field's response in a reduced basis, 2×2×2 k-mesh for the exact exchange in that response): 4.9 min on 16 vCPUs (AMD EPYC).", "Together these used 81 vCPU-minutes."]}}